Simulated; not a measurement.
{"formula": "Ca2NiAl4Si2", "space_group": "I4/mmm", "property": "relaxed structure and formation energy", "method": {"name": "r²SCAN", "program": "dft", "known_error": "On alloys and other crystals with few anions or none in our tests, it missed measured formation enthalpies by 0.05 eV per atom and volumes by 1.5% on average. Its competing phases and elements may have used one too. Put on one zero, their energies agreed within 0.13 meV per atom in nine of ten, but about one magnetic run in fifty ended in another state."}, "notes": ["A learned potential took the relaxation's first steps, and DFT finished it. No distortion of lower symmetry was looked for, except any that an order of spins or orbitals brings, so the crystal may be unstable against one.", "The hull is built from a list of measured and predicted phases of these elements, in the same method. Most of those were relaxed by a learned potential and then loosely by DFT, which in a few left the potential's cell as it was.", "In our tests the cohesive energies of 22 transition metals missed by 0.4 eV per atom on average, and a compound carries its elements' errors in proportion.", "The states at the Fermi level are averaged over about 0.1 eV.", "The formation energy is relative to fcc Ca, ferromagnetic fcc Ni, fcc Al and diamond Si.", "Our list of phases has no other structure of this formula, so none was compared."], "values": {"formation_energy_eV_per_atom": -0.525, "energy_above_hull_meV_per_atom": 0, "cohesive_energy_eV_per_atom": 4.14, "band_gap_eV": 0.0, "states_at_fermi_level_per_eV_per_atom": 0.32, "unenhanced_sommerfeld_coefficient_mJ_per_K2_per_mol_of_atoms": 0.76, "density_g_per_cm3": 3.0, "volume_Å3_per_atom": 18.61, "magnetic_order": "none", "dimensions_of_bonding": 3, "is_polar": false, "nearest_neighbours_Å": {"Ni–Al": 2.44, "Al–Si": 2.66, "Ca–Si": 3.0}, "neighbours": {"Ca": "5 Si (4 at 3.00 and 1 at 3.19 Å), 4 Al at 3.15 Å, 1 Ni at 3.69 Å and 4 Ca at 3.82 Å", "Ni": "8 Al at 2.44 Å [cube]", "Al": "2 Ni at 2.44 Å, 5 Al (1 at 2.62 and 4 at 2.91 Å), 2 Si at 2.66 Å and 2 Ca at 3.15 Å", "Si": "4 Al at 2.66 Å and 5 Ca (4 at 3.00 and 1 at 3.19 Å)"}, "lowest_mixture_of_other_formulas": [{"formula": "CaAlSi", "space_group": "P-6m2", "share_of_atoms": 0.5, "formation_energy_eV_per_atom": -0.445, "structure_is_from": "the Materials Project"}, {"formula": "Ni2Al3", "space_group": "P-3m1", "share_of_atoms": 0.278, "formation_energy_eV_per_atom": -0.64, "structure_is_from": "the Materials Project"}, {"formula": "CaAl2Si2", "space_group": "P-3m1", "share_of_atoms": 0.139, "formation_energy_eV_per_atom": -0.356, "structure_is_from": "the Materials Project"}, {"formula": "CaAl2", "space_group": "Fd-3m", "share_of_atoms": 0.083, "formation_energy_eV_per_atom": -0.363, "structure_is_from": "the Materials Project"}], "energy_above_that_mixture_meV_per_atom": -45}, "structure": {"cell": {"a": 4.121, "c": 19.726}, "sites": [["Ca", "4e", 0, 0, 0.1872], ["Ni", "2a", 0, 0, 0], ["Al", "8g", 0, 0.5, 0.0664], ["Si", "4e", 0, 0, 0.3487]], "relaxed_in": "r²SCAN", "before_relaxation": {"source": "a calculated one, made by putting other elements into a structure from the Materials Project or the Crystallography Open Database and relaxing it with the learned potential PET-OMat", "space_group": "I4/mmm", "cell": {"a": 4.15, "c": 19.65}, "sites": [["Ca", "4e", 0, 0, 0.1876], ["Ni", "2a", 0, 0, 0], ["Al", "8g", 0, 0.5, 0.0671], ["Si", "4e", 0, 0, 0.3481]]}}, "notes_on_the_results": {"notes": ["No moments survive from a start with parallel spins."]}, "run_times": {"relaxation_and_ground_state": ["r²SCAN single point, 4 runs (9 atoms): from 8 s (243 k-points, light settings) to 12 s (243 k-points, spin-polarised, light settings) on 4 vCPUs (AMD EPYC), summing to 41 s.", "r²SCAN relaxation (9 atoms, 243 k-points, 5 steps): 14 s on 4 vCPUs (AMD EPYC).", "r²SCAN single point with band energies (9 atoms, 256 k-points, bands at 157 k-points): 10 s on 16 vCPUs (AMD EPYC).", "Together these used 6.3 vCPU-minutes."]}}